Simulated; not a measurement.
{"formula": "B2O3", "space_group": "R-3c", "property": "band gap", "method": {"name": "HSE06, without phonons or spin–orbit coupling, but for the values that name the coupling", "program": "dft"}, "notes": ["Coordinates of k are in the reciprocal axes of the conventional cell."], "structure": {"cell": {"a": 4.35, "c": 17.667}, "sites": [["B", "12c", 0, 0, 0.0848], ["O", "18e", 0.3762, 0, 0.25]], "relaxed_in": "r²SCAN+rVV10", "starting_structure": "a calculated one from the Open Quantum Materials Database"}, "values": {"band_gap_eV": 6.64, "gap_type": "indirect", "valence_top_at": "zone-boundary point k = (0, 0.5, 1)", "conduction_bottom_at": "Γ", "least_direct_gap_eV": 6.85, "least_direct_gap_at": "Γ", "band_gap_with_spin_orbit_eV": 6.64}, "measured": ["Measured on B2O3 (α, hexagonal, P3121): band gap 9.0 eV.", "Measured on B2O3 (amorphous): optical gap 7.2 eV (UV absorption edge)."], "ground_state": {"method": "r²SCAN+rVV10", "program": "dft", "energy_above_hull_meV_per_atom": 49, "band_gap_eV": 5.43, "magnetic_order": "none"}, "notes_on_the_results": {"notes": ["Spin–orbit coupling doesn't change the gap in r²SCAN on this structure, and so is taken not to change HSE06's.", "The remaining notes are on the crystal's structure and ground state.", "The crystal lies 49 meV per atom above another structure of this formula, a measured one (COD 2105403) in space group Cmc2_1, whose strongest bonds, judged by their lengths, form a three-dimensional network."], "on_the_method": {"known_error": "In our tests on 19 crystals other than halides to which it gave over 6 eV, HSE06 missed the measured gap, mostly an edge of absorption, by 0.65 eV on average, and was usually too narrow."}}, "run_times": {"this_property": ["HSE06 single point with band energies (10 atoms, 108 k-points, bands at 3 k-points): 7 s on 16 vCPUs (AMD EPYC).", "r²SCAN single point, 2 runs (10 atoms): 3 s (108 k-points) and 10 s (500 k-points) on 4 vCPUs (Intel Xeon).", "r²SCAN single point with band energies, 3 runs (10 atoms, 108 k-points): from 6 s (bands at 90 k-points) to 8 s (bands at 40 k-points) on 4 vCPUs (Intel Xeon), summing to 20 s.", "r²SCAN+SOC single point with band energies (10 atoms, 108 k-points, with a search for the band edges over many further k-points): 3 s on 16 vCPUs (AMD EPYC).", "Together these used 4.9 vCPU-minutes.", "Of these, the runs added for a study of the band edges with spin–orbit coupling (methods run: r²SCAN, r²SCAN+SOC) used 3.0 vCPU-minutes.", "A calculation may also rest on runs that weren't added for it."]}}